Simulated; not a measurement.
{"material": "Pd(111) on GaN(11−20) (wurtzite structure)", "family": "metal films on ceramics with which they would react", "design": {"metal": "Pd(111)", "substrate": "GaN(11-20)"}, "interface": "Pd(111) on GaN(11−20) (wurtzite structure)", "metal_structure": "fcc", "model": "A clean film on a clean face, at 0 K. It is strained to a common cell with at least six of its atoms to a layer, and never to a smaller one or a multiple of that, even where the two lattices match, so it usually meets the face at many different sites. The work of adhesion is the work to part them, or twice the metal's surface energy if that is less. The contact angle follows from it by the Young–Dupré equation.", "method": "r²SCAN+rVV10 with PAW at 450 eV, in the DFT code. The learned potential PET-MAD searched for the face's reconstruction and the film's placing, and DFT relaxed the lowest that it found, with the ceramic's lower half held and the film's outer layers rigid. There is no dipole correction. Each material's crystal and surface energy, and an insulator's band edges, were calculated once beforehand, and aren't among this design's timed runs.", "check_against_measurements": {"summary": "This method failed its check. On 45 pairs that would react, changes in the work of adhesion were 1.3 J/m² from those of liquid drops, mostly read at second hand, where 0.45 was allowed and predicting none gives 0.94. Under half of the large changes had the right sign. The drops' works were divided by 0.78, for temperature. A real drop lies on the products of its reaction, while this film lies on the unreacted crystal. The angle was not scored, and the height and any barrier are unchecked.", "properties": {}}, "work_of_adhesion_J_per_m2": 2.24, "work_to_part_J_per_m2": 2.24, "work_to_part_before_sides_relax_J_per_m2": 2.9, "work_to_part_by_PET_MAD_J_per_m2": 1.8, "given_back_as_sides_relax_J_per_m2": {"film": 0.21, "ceramic": 0.45}, "contact_angle_degrees": 79, "metal_surface_energy_J_per_m2": 1.89, "ceramic_surface_energy_mean_of_both_faces_J_per_m2": 2.18, "first_layer_above_highest_ceramic_atom_angstrom": 1.97, "first_layer_to_nearest_ceramic_atom": {"Pd–Ga": {"least_angstrom": 2.38, "mean_angstrom": 2.6, "film_atoms": 13, "film_atoms_near_the_least": 11, "near_means_within_angstrom": 0.35}, "Pd–N": {"least_angstrom": 2.08, "mean_angstrom": 2.58, "film_atoms": 13, "film_atoms_near_the_least": 6, "near_means_within_angstrom": 0.35}}, "in_the_top_angstrom_of_a_cell_of_the_bare_face": "2 N and 2 Ga", "area_angstrom2": 85.4, "film_principal_strains": [0.0409, -0.0379], "angle_as_laid_between_film_shortest_in_plane_bond_and_face_shortest_repeat_degrees": 8.6, "k_mesh": [4, 2, 1], "electron_barrier_with_HSE06_edges_eV": 1.61, "ceramic_HSE06_gap_on_its_mesh_eV": 3.25, "barrier_range_over_the_middle_atoms_eV": 0.13, "barrier_definition": "The bulk's HSE06 conduction edge, lined up on the electrostatic potential at the slab's middle atoms, less the slab's r²SCAN+rVV10 Fermi level. The range is the span of those atoms' line-ups. That span is between single sites of a thin, relaxed slab, and isn't the mean's error. In 173 test designs the innermost atoms alone moved the mean by at most about 0.25 eV.", "bulk_HSE06_and_r2SCAN_edges_seconds_on_16_CPUs": 12, "structure_relaxed_by_PET_MAD": {"cell_angstrom": [[-5.501, 5.173, 0.0], [-5.501, -10.345, 0.0], [0.0, 0.0, 27.813]], "elements": ["Ga", "Ga", "Ga", "Ga", "Ga", "Ga", "N", "N", "N", "N", "N", "N", "Ga", "Ga", "Ga", "N", "N", "N", "Ga", "Ga", "Ga", "N", "N", "N", "Ga", "Ga", "Ga", "Ga", "Ga", "Ga", "N", "N", "N", "N", "N", "N", "Ga", "Ga", "Ga", "Ga", "Ga", "Ga", "N", "N", "N", "N", "N", "N", "Ga", "Ga", "Ga", "Ga", "Ga", "Ga", "N", "N", "N", "N", "N", "N", "Ga", "Ga", "Ga", "N", "N", "N", "Ga", "Ga", "Ga", "N", "N", "N", "Pd", "Pd", "Pd", "Pd", "Pd", "Pd", "Pd", "Pd", "Pd", "Pd", "Pd", "Pd", "Pd", "Pd", "Pd", "Pd", "Pd", "Pd", "Pd", "Pd", "Pd", "Pd", "Pd", "Pd", "Pd", "Pd", "Pd", "Pd", "Pd", "Pd", "Pd", "Pd", "Pd", "Pd", "Pd", "Pd", "Pd", "Pd", "Pd", "Pd", "Pd", "Pd", "Pd", "Pd", "Pd", "Pd", "Pd", "Pd", "Pd", "Pd", "Pd", "Pd"], "positions_angstrom": [[-3.49, -5.296, 5.707], [-8.991, -5.296, 5.707], [-3.49, -0.123, 5.707], [-7.513, -2.71, 5.707], [-7.513, -7.882, 5.707], [-2.012, -2.71, 5.707], [-9.181, -1.934, 5.5], [-3.68, 3.239, 5.5], [-3.68, -1.934, 5.5], [-7.324, -4.52, 5.5], [-1.822, 0.653, 5.5], [-7.324, 0.653, 5.5], [-4.595, -7.758, 7.051], [-4.595, 2.587, 7.051], [-4.595, -2.586, 7.051], [-10.091, -4.531, 7.08], [-4.59, 0.642, 7.08], [-4.59, -4.531, 7.08], [-6.408, 0.001, 7.051], [-6.408, -5.172, 7.051], [-0.906, 0.001, 7.051], [-6.413, -1.944, 7.08], [-6.413, -7.117, 7.08], [-6.413, 3.228, 7.08], [-3.668, -5.181, 8.689], [-9.169, -5.181, 8.689], [-3.668, -0.008, 8.689], [-7.335, -2.595, 8.689], [-7.335, -7.767, 8.689], [-1.834, -2.595, 8.689], [-9.169, -1.957, 8.689], [-3.668, 3.215, 8.689], [-3.668, -1.957, 8.689], [-7.335, -4.544, 8.689], [-1.834, 0.629, 8.689], [-7.335, 0.629, 8.689], [-6.419, -0.004, 10.286], [-6.405, -5.18, 10.258], [-0.919, -0.012, 10.269], [-4.586, -7.764, 10.271], [-4.593, 2.576, 10.267], [-4.58, -2.598, 10.278], [-6.416, -1.952, 10.289], [-6.418, -7.126, 10.278], [-6.429, 3.205, 10.293], [-10.096, -4.541, 10.265], [-4.586, 0.627, 10.276], [-4.567, -4.547, 10.293], [-3.644, -5.183, 11.91], [-9.177, -5.189, 11.854], [-3.646, -0.023, 11.854], [-7.345, -2.583, 11.89], [-7.358, -7.742, 11.883], [-1.822, -2.605, 11.929], [-9.163, -1.941, 11.87], [-3.67, 3.22, 11.855], [-3.641, -1.958, 11.866], [-7.381, -4.509, 11.796], [-1.848, 0.666, 11.843], [-7.312, 0.621, 11.923], [-4.645, -7.736, 13.396], [-4.578, 2.546, 13.416], [-4.533, -2.598, 13.44], [-10.101, -4.488, 13.375], [-4.557, 0.59, 13.436], [-4.639, -4.5, 13.395], [-6.406, -0.071, 13.494], [-6.455, -5.076, 13.346], [-0.919, 0.049, 13.399], [-6.415, -2.015, 13.506], [-6.434, -7.016, 13.401], [-6.327, 3.304, 13.398], [-7.392, -3.455, 15.236], [-10.319, 0.452, 15.488], [-7.883, -0.638, 15.546], [-9.571, -4.995, 15.32], [-6.988, -6.355, 15.401], [-9.924, -2.288, 15.746], [-9.155, -7.746, 15.647], [-12.155, -3.855, 15.576], [-11.334, -9.29, 15.708], [-8.9, -10.438, 15.11], [-11.821, -6.629, 15.502], [-10.871, -12.14, 15.664], [-13.879, -8.166, 15.468], [-8.327, -2.217, 17.845], [-5.848, -3.406, 17.798], [-8.812, 0.618, 17.804], [-10.502, -3.793, 17.857], [-7.965, -4.974, 17.583], [-10.937, -0.95, 17.834], [-10.118, -6.498, 17.799], [-7.532, -7.714, 17.853], [-12.243, -8.091, 17.864], [-9.637, -9.328, 17.832], [-12.661, -5.348, 17.753], [-11.791, -10.894, 17.88], [-9.265, -12.084, 17.77], [-9.324, -0.888, 20.066], [-6.785, -2.082, 20.066], [-4.246, -3.276, 20.066], [-11.44, -2.48, 20.066], [-8.901, -3.674, 20.066], [-6.362, -4.868, 20.066], [-11.017, -5.265, 20.066], [-8.478, -6.459, 20.066], [-13.133, -6.857, 20.066], [-10.594, -8.051, 20.066], [-8.055, -9.244, 20.066], [-12.71, -9.642, 20.066], [-10.171, -10.836, 20.066], [-7.349, -3.541, 22.313], [-10.312, 0.438, 22.313], [-7.772, -0.756, 22.313], [-9.465, -5.133, 22.313], [-6.926, -6.326, 22.313], [-9.888, -2.347, 22.313], [-9.042, -7.918, 22.313], [-12.004, -3.939, 22.313], [-11.158, -9.51, 22.313], [-8.619, -10.703, 22.313], [-11.581, -6.724, 22.313], [-10.735, -12.295, 22.313], [-13.697, -8.316, 22.313]]}, "structure_relaxed_by_DFT": {"cell_angstrom": [[-5.501, 5.173, 0.0], [-5.501, -10.345, 0.0], [0.0, 0.0, 27.813]], "elements": ["Ga", "Ga", "Ga", "Ga", "Ga", "Ga", "N", "N", "N", "N", "N", "N", "Ga", "Ga", "Ga", "N", "N", "N", "Ga", "Ga", "Ga", "N", "N", "N", "Ga", "Ga", "Ga", "Ga", "Ga", "Ga", "N", "N", "N", "N", "N", "N", "Ga", "Ga", "Ga", "Ga", "Ga", "Ga", "N", "N", "N", "N", "N", "N", "Ga", "Ga", "Ga", "Ga", "Ga", "Ga", "N", "N", "N", "N", "N", "N", "Ga", "Ga", "Ga", "N", "N", "N", "Ga", "Ga", "Ga", "N", "N", "N", "Pd", "Pd", "Pd", "Pd", "Pd", "Pd", "Pd", "Pd", "Pd", "Pd", "Pd", "Pd", "Pd", "Pd", "Pd", "Pd", "Pd", "Pd", "Pd", "Pd", "Pd", "Pd", "Pd", "Pd", "Pd", "Pd", "Pd", "Pd", "Pd", "Pd", "Pd", "Pd", "Pd", "Pd", "Pd", "Pd", "Pd", "Pd", "Pd", "Pd", "Pd", "Pd", "Pd", "Pd", "Pd", "Pd", "Pd", "Pd", "Pd", "Pd", "Pd", "Pd"], "positions_angstrom": [[-3.49, -5.296, 5.707], [-8.991, -5.296, 5.707], [-3.49, -0.123, 5.707], [-7.513, -2.71, 5.707], [-7.513, -7.882, 5.707], [-2.012, -2.71, 5.707], [-9.181, -1.934, 5.5], [-3.68, 3.239, 5.5], [-3.68, -1.934, 5.5], [-7.324, -4.52, 5.5], [-1.822, 0.653, 5.5], [-7.324, 0.653, 5.5], [-4.595, -7.758, 7.051], [-4.595, 2.587, 7.051], [-4.595, -2.586, 7.051], [-10.091, -4.531, 7.08], [-4.59, 0.642, 7.08], [-4.59, -4.531, 7.08], [-6.408, 0.001, 7.051], [-6.408, -5.172, 7.051], [-0.906, 0.001, 7.051], [-6.413, -1.944, 7.08], [-6.413, -7.117, 7.08], [-6.413, 3.228, 7.08], [-3.668, -5.181, 8.689], [-9.169, -5.181, 8.689], [-3.668, -0.008, 8.689], [-7.335, -2.595, 8.689], [-7.335, -7.767, 8.689], [-1.834, -2.595, 8.689], [-9.169, -1.957, 8.689], [-3.668, 3.215, 8.689], [-3.668, -1.957, 8.689], [-7.335, -4.544, 8.689], [-1.834, 0.629, 8.689], [-7.335, 0.629, 8.689], [-6.422, -0.008, 10.28], [-6.41, -5.186, 10.253], [-0.923, -0.015, 10.268], [-4.59, -7.77, 10.264], [-4.595, 2.574, 10.263], [-4.583, -2.602, 10.272], [-6.414, -1.953, 10.274], [-6.417, -7.128, 10.269], [-6.428, 3.206, 10.281], [-10.102, -4.544, 10.256], [-4.594, 0.628, 10.264], [-4.577, -4.546, 10.278], [-3.652, -5.187, 11.89], [-9.188, -5.198, 11.85], [-3.659, -0.026, 11.843], [-7.351, -2.594, 11.865], [-7.361, -7.749, 11.874], [-1.83, -2.612, 11.908], [-9.161, -1.94, 11.848], [-3.67, 3.216, 11.844], [-3.644, -1.957, 11.848], [-7.392, -4.517, 11.78], [-1.863, 0.662, 11.828], [-7.324, 0.617, 11.902], [-4.646, -7.747, 13.37], [-4.589, 2.537, 13.402], [-4.523, -2.597, 13.438], [-10.143, -4.488, 13.334], [-4.598, 0.594, 13.396], [-4.649, -4.49, 13.35], [-6.438, -0.089, 13.485], [-6.457, -5.078, 13.332], [-0.958, 0.04, 13.402], [-6.404, -2.025, 13.446], [-6.422, -7.01, 13.364], [-6.331, 3.298, 13.352], [-7.391, -3.406, 15.159], [-10.339, 0.482, 15.457], [-7.892, -0.595, 15.534], [-9.567, -4.97, 15.272], [-6.997, -6.339, 15.37], [-9.918, -2.255, 15.715], [-9.148, -7.734, 15.62], [-12.145, -3.832, 15.569], [-11.32, -9.274, 15.664], [-8.863, -10.423, 15.028], [-11.792, -6.615, 15.469], [-10.852, -12.095, 15.634], [-13.875, -8.134, 15.445], [-8.314, -2.204, 17.791], [-5.849, -3.38, 17.739], [-8.814, 0.643, 17.771], [-10.501, -3.781, 17.804], [-7.96, -4.944, 17.506], [-10.939, -0.927, 17.779], [-10.124, -6.481, 17.742], [-7.533, -7.693, 17.811], [-12.246, -8.084, 17.808], [-9.637, -9.32, 17.78], [-12.667, -5.338, 17.701], [-11.789, -10.877, 17.826], [-9.262, -12.072, 17.73], [-9.32, -0.901, 19.998], [-6.781, -2.094, 19.998], [-4.242, -3.288, 19.998], [-11.436, -2.492, 19.998], [-8.897, -3.686, 19.998], [-6.358, -4.88, 19.998], [-11.013, -5.278, 19.998], [-8.474, -6.471, 19.998], [-13.129, -6.869, 19.998], [-10.59, -8.063, 19.998], [-8.05, -9.257, 19.998], [-12.706, -9.654, 19.998], [-10.166, -10.848, 19.998], [-7.345, -3.553, 22.244], [-10.307, 0.426, 22.244], [-7.768, -0.768, 22.244], [-9.461, -5.145, 22.244], [-6.922, -6.339, 22.244], [-9.884, -2.36, 22.244], [-9.038, -7.93, 22.244], [-12.0, -3.951, 22.244], [-11.154, -9.522, 22.244], [-8.615, -10.716, 22.244], [-11.577, -6.736, 22.244], [-10.73, -12.307, 22.244], [-13.693, -8.328, 22.244]]}, "notes_on_the_results": {"warnings": ["By PET-MAD's energies of known phases, these two would react, by 0.17 eV an atom. This is their contact before any new phase has grown."]}, "run_times": ["search of a film's placings with PET-MAD (124 atoms): 80 s on 16 vCPUs (AMD EPYC).", "r²SCAN+rVV10 relaxation of a slab, 5 runs (52 to 124 atoms): 53 to 739 s each on 16 vCPUs (Intel Xeon).", "r²SCAN+rVV10 levels of a slab (124 atoms): 208 s on 16 vCPUs (Intel Xeon)."]}